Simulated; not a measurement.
{"formula": "CaNi5In", "space_group": "R-3m", "property": "Bader charges", "method": {"name": "r²SCAN, with Bader's analysis of the density", "program": "our DFT code", "known_error": "In our tests on over 100 crystals, our DFT code's and VASP's mean charges of an element differed by 0.01 e in the median, and by about 0.3 e at most, in perchlorates, where our DFT code's match a calculation with all the electrons."}, "notes": ["Sites are numbered by element in the order of the structure's list, and are given only where an element's atoms differ by 0.05 e or more.", "A Bader charge is not an oxidation state: in a salt it's usually smaller, and in an alloy it also counts how the atoms share the space.", "Our own script averages the atoms' charges, and gives any maximum of the density on a bond between two like atoms of a non-metal or metalloid to those atoms.", "Electrons between the atoms, as in an electride, count as an atom's unless the density has a maximum there.", "The remaining notes are on the crystal's structure and ground state.", "r²SCAN can give a metal moments that are too large, or that the real one lacks, and can choose the wrong order."], "caution": "The crystal's structure or ground state is in some doubt; see the notes after the results.", "values": {"mean_charges_e": {"Ca": 1.33, "Ni": -0.32, "In": 0.26}, "charges_of_unlike_sites_e": {"Ni1": -0.23, "Ni2": -0.46, "Ni3": -0.3}, "mean_basin_volumes_Å3": {"Ca": 12.2, "Ni": 13.7, "In": 18.7}}, "structure": {"cell": {"a": 4.831, "c": 29.422}, "sites": [["Ca", "3a", 0, 0, 0], ["Ca", "3b", 0, 0, 0.5], ["Ni", "6c", 0, 0, 0.1662], ["Ni", "6c", 0, 0, 0.3004], ["Ni", "18h", 0.1658, 0.8342, 0.9005], ["In", "6c", 0, 0, 0.389]], "relaxed_in": "r²SCAN", "starting_structure": "a calculated one, made by putting other elements into a structure from the Materials Project or the Crystallography Open Database and relaxing it with the learned potential PET-OMat"}, "ground_state": {"method": "r²SCAN", "program": "our DFT code", "energy_above_hull_meV_per_atom": 12, "magnetic_order": "antiferromagnetic", "kind_of_order_is_decided_in_this_method": false}, "notes_on_the_results": {"notes": ["The remaining notes are on the crystal's structure and ground state.", "The magnetic order is undecided, since the lowest states are too close to rank with confidence."]}, "run_times": {"this_property": ["Our DFT code, r²SCAN single point with Bader charges (28 atoms, 200 k-points, spin-polarised): 58 s on 16 vCPUs (AMD EPYC)."]}}